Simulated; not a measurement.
{"formula": "Fe2BP3O12", "space_group": "P6_3/m", "property": "relaxed structure and ground state", "method": {"name": "r²SCAN+rVV10", "program": "dft", "in_general": "The crystal is relaxed with density functional theory in a plane-wave PAW code, using r²SCAN+rVV10, with spin. That is r²SCAN, a meta-GGA functional, with the nonlocal rVV10 term for dispersion forces. DFT starts from a learned potential's guess (PET-MAD or PET-OMat) where that lies near the starting structure, and from the starting structure too where the guess goes far. A few collinear magnetic orders are tried wherever a moment survives, and the relaxation keeps the starting symmetry unless such an order lowers it. All this is at 0 K, for perfectly ordered crystals, without zero-point energy, spin–orbit coupling or a Hubbard U."}, "values": {"volume_Å3_per_atom": 11.33, "density_g_per_cm3": 3.32, "formation_energy_eV_per_atom": -2.267, "cohesive_energy_eV_per_atom": 5.65, "band_gap_eV": 2.27, "least_direct_gap_eV": 2.3, "magnetic_order": "antiferromagnetic", "net_spin_moment_μB_per_formula_unit": 0.0, "largest_atomic_spin_moment_μB": 3.92}, "structure": {"cell": {"a": 7.978, "c": 7.403}, "sites": [["Fe", "4f", "1/3", "2/3", 0.048], ["B", "2a", 0, 0, 0.25], ["P", "6h", 0.3598, 0.0452, 0.25], ["O", "6h", 0.0622, 0.1925, 0.25], ["O", "6h", 0.1228, 0.5242, 0.25], ["O", "12i", 0.1654, 0.7338, 0.5793]], "relaxed_in": "r²SCAN+rVV10", "starting_structure": "a measured one from the Crystallography Open Database", "before_relaxation": {"space_group": "P6_3/m", "cell": {"a": 8.031, "c": 7.409}, "sites": [["Fe", "4f", "1/3", "2/3", 0.0481], ["B", "2a", 0, 0, 0.25], ["P", "6h", 0.3604, 0.045, 0.25], ["O", "6h", 0.0571, 0.1904, 0.25], ["O", "6h", 0.1263, 0.5214, 0.25], ["O", "12i", 0.1624, 0.7282, 0.5797]]}}, "measured": ["Measured at an unlisted temperature: a = 8.031 Å and c = 7.409 Å (Zhang et al., Journal of Solid State Chemistry, 2010; COD 1563586). The relaxed volume is 1.4% smaller. In the measured cell, the relaxed fractional coordinates put every atom within 0.05 Å of its measured place."], "notes_on_the_results": {"notes": ["Relaxed Fe₂BP₃O₁₂: space group P6_3/m, 36 atoms in the primitive cell, 11.33 Å³ per atom, 3.32 g/cm³", "Neighbours: Fe has 6 O (3 at 1.92 and 3 at 2.11 Å) [FeO₆ octahedron, angles 75 to 98°]. B has 3 O at 1.36 Å. P has 4 O (2 at 1.51, 1 at 1.53 and 1 at 1.59 Å). O1 has 1 B at 1.36 Å and 1 P at 1.59 Å (B–O–P 134°). O2 has 1 P at 1.53 Å and 2 Fe at 2.11 Å. O3 has 1 P at 1.51 Å and 1 Fe at 1.92 Å (P–O–Fe 141°). The shortest Fe–Fe distance is 2.99 Å.", "Formation energy: −2.267 eV per atom, from ferromagnetic bcc Fe (space group Im-3m), α-rhombohedral B (space group R-3m), black P (space group Cmce; measured enthalpies usually start from red P or else from white P, which lies higher) and O₂ molecules.", "Magnetism: antiferromagnetic, with no net moment. Spins are opposed in all of the Fe–Fe pairs at 2.99 Å. The spins form alternating (111) layers, 1.8 Å apart. The moments within atomic spheres, whose radii are about 0.4 of each atom's shortest bond and so grow with it, are Fe ±3.92, O3 ±0.10 μB.", "This is the lowest state found from 12 collinear starts. On the structure relaxed from parallel spins, rougher runs with fewer k-points give the states these energies in meV per Fe, by the share of Fe–Fe pairs that are opposed: this order (all at 2.98 Å, all at 4.42 Å and none at 4.66 Å), −19.2; all at 2.98 Å, all at 4.42 Å and 1/3 at 4.66 Å, −15.4; none at 2.98 Å, all at 4.42 Å and half at 4.66 Å, −15.1; none at 2.98 Å, none at 4.42 Å and all at 4.66 Å, −13.1; parallel, 0. With each relaxed and with the full k-points, this state lies 19.5 meV per Fe below parallel spins. The list leaves out further states, from −11.6 up.", "Band gap (r²SCAN+rVV10): 2.27 eV, indirect, from L to Γ. The least direct gap is 2.30 eV, at A."]}, "run_times": {"this_calculation": ["The learned potential PET-OMat, first guess at the structure, which DFT may not use (36 atoms): 12 s on 4 vCPUs (AMD EPYC).", "r²SCAN+rVV10 single point, 16 runs (spin-polarised): from 5 s (36 atoms, 3×3×3 k-mesh, light settings) to 93 s (72 atoms, 32 k-points, light settings) on 16 vCPUs, summing to 5.3 min.", "r²SCAN+rVV10 single point (36 atoms, 3×3×3 k-mesh, light settings): 13 s on 4 vCPUs (AMD EPYC).", "r²SCAN+rVV10 relaxation, 2 runs (36 atoms, 3×3×3 k-mesh, spin-polarised): 11 s (7 steps) and 28 s (5 steps) on 16 vCPUs.", "r²SCAN+rVV10 single point with band energies, 2 runs (36 atoms, 5×5×5 k-mesh, spin-polarised): 23 s (bands at 39 k-points) and 47 s (bands at 58 k-points) on 16 vCPUs.", "Together these used 1.9 vCPU-hours."]}}